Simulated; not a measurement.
{"formula": "SrS", "space_group": "Fm-3m", "property": "the optical frequencies, with the atoms that move in each", "method": {"name": "lattice dynamics at Γ, starting from the crystal as relaxed in HSE06", "program": "our DFT code", "run_in": "HSE06", "as_run": ["Our DFT code calculated the vibrations at Γ by perturbation theory in HSE06, for the relaxed crystal."], "in_general": "The harmonic frequencies at the zone centre of the primitive cell are calculated in the ground state's own method and magnetic order, for a metal or an insulator. They leave out the longitudinal shift, anharmonicity and the rest of the zone, so they can't show that a crystal is stable. Against 15 or more crystals' measurements, r²SCAN's and HSE06's highest frequency was typically 2 or 3% off, more if soft. Our DFT code gives the force constants, or VASP the forces on displaced atoms, from which our own scripts take them. The scripts impose the crystal's symmetry and the acoustic sum rule, and find the modes."}, "notes": ["Our DFT code calculated the vibrations at Γ by perturbation theory in HSE06, for the relaxed crystal."], "values": {"lowest_optical_vibration_at_Γ_in_cm⁻¹": 181, "highest_vibration_at_Γ_without_the_longitudinal_shift_in_cm⁻¹": 181}, "structure": {"cell": {"a": 6.033}, "sites": [["Sr", "4a", 0, 0, 0], ["S", "4b", 0.5, 0.5, 0.5]], "relaxed_in": "HSE06", "starting_structure": "a measured one from the Crystallography Open Database"}, "notes_on_the_results": {"notes": ["Optical vibrations at Γ in cm⁻¹: 181 (×3). Its kinetic energy is 73% S and 27% Sr. In a polar crystal these are the transverse frequencies.", "Each element's frequency in cm⁻¹, if one of its atoms moved in every primitive cell, all in step, with the other atoms held, as a root mean square over sites and directions: Sr 94 and S 155. The root mean square of all the frequencies at Γ, with the three acoustic ones as zero, is 128 cm⁻¹."]}, "run_times": {"this_calculation": ["Our DFT code, HSE06 DFPT Γ-point phonons with their ground state (2 atoms, 6×6×6 k-mesh): 17 s on 16 vCPUs (Intel Xeon)."]}}